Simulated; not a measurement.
{"formula": "Cu4Zn5", "space_group": "I4/mmm", "property": "orbital make-up of the electronic states", "method": {"name": "r²SCAN, with Löwdin's projections of the states", "program": "our DFT code", "known_error": "In our tests on 61 crystals, our DFT code and VASP agreed within 0.05 eV on a centre and 1 point on a share nine times in ten, but another choice of orbitals often changes a share by 10 to 60% of itself, and typically moves a centre by 0.1 eV, or by 0.3 for an early metal's d and 0.7 for a metal's p."}, "notes": ["Our DFT code projects the states on free atoms' orbitals, made orthogonal by Löwdin's method, and our own script averages over energy, so counts and shares are approximate.", "A shell's centre is the mean energy of the middle 80% of its filled states, over all its element's atoms, and its marks are the means around their 10% and 90% points. Its count includes its share of the bonds, so a formally empty shell has one too.", "In our tests against measurement (in arXiv:1505.05245 and arXiv:2007.11150), r²SCAN put the d states of Zn and Cd 1.6 to 3.2 eV too high.", "Energies are from the Fermi level, and states are counted down to −12 eV, or −17 for Zn 3d. A shell may have gaps between its marks, so its centre is a mean and needn't be a level. Weight in a distant band can pull a mark far out, and the centre too.", "Densities of states are of both spins, and are converged to about 5%, except beside narrow peaks and in dips. Those at the Fermi level are averaged over about 0.1 eV, so beside a steep edge they take in its tail."], "caution": "Some of these results are doubtful; see the notes after them.", "structure": {"cell": {"a": 7.727, "c": 3.808}, "sites": [["Cu", "8i", 0.3356, 0, 0], ["Zn", "2a", 0, 0, 0], ["Zn", "8h", 0.3305, 0.3305, 0]], "relaxed_in": "r²SCAN", "starting_structure": "a calculated one from the Alexandria database"}, "values": {"filled_shells": {"Cu 3d": {"electrons_per_atom": 9.8, "centre_eV": -3.35, "lower_mark_eV": -4.5, "upper_mark_eV": -2.4}, "Zn 3d": {"electrons_per_atom": 10.0, "centre_eV": -7.94, "lower_mark_eV": -8.6, "upper_mark_eV": -7.3}}, "states_at_the_fermi_level_per_eV_per_atom": 0.24, "mean_states_per_eV_per_atom_in_ranges_from_the_fermi_level": {"−1.5 to 0 eV": 0.29, "−0.3 to 0 eV": 0.25, "0 to 0.3 eV": 0.24, "0 to 1.5 eV": 0.22}, "shares_at_the_fermi_level_percent": {"Cu 3d": 13, "Zn 3d": 1, "the rest": 86}, "states_at_the_fermi_level_per_eV_per_atom_of_its_element": {"Cu 3d": 0.069, "Zn 3d": 0.006}}, "ground_state": {"method": "r²SCAN", "program": "our DFT code", "energy_above_hull_meV_per_atom": 48, "magnetic_order": "none"}, "notes_on_the_results": {"notes": ["Within 1.5 eV of the Fermi level the density of states, per eV and atom and averaged over about 0.1 eV, is highest (0.37) at the lower end of that range. Within 1.5 eV of the Fermi level it is lowest (0.18) at +1.10 eV.", "The rest of the states lies in shells that aren't named, such as most elements' outer s, or in no orbital, as between the atoms. At the Fermi level it is so large that the named shells are a poor description. Most metals' empty p shells aren't projected on, so their neighbours' counts and shares take in part of that weight.", "The remaining notes are on the crystal's structure and ground state.", "Another structure of this formula, one from Alexandria in space group I4/mmm too but with its atoms arranged differently, lies 12 meV per atom below the crystal."]}, "run_times": {"this_property": ["Our DFT code, r²SCAN single point with density of states (9 atoms, 10×10×10 k-mesh, 19×19×19 k-mesh for the density of states): 48 s on 16 vCPUs (Intel Xeon)."]}}